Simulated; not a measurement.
{"formula": "Hg2CdSe2S", "space_group": "Cmc2_1", "property": "orbital make-up of the electronic states", "method": {"name": "r²SCAN+rVV10, with Löwdin's projections of the states", "program": "our DFT code", "known_error": "In our tests on 61 crystals, our DFT code and VASP agreed within 0.05 eV on a centre and 1 point on a share nine times in ten, but another choice of orbitals often changes a share by 10 to 60% of itself, and typically moves a centre by 0.1 eV, or by 0.3 for an early metal's d and 0.7 for a metal's p."}, "notes": ["Our DFT code projects the states on free atoms' orbitals, made orthogonal by Löwdin's method, and our own script averages over energy, so counts and shares are approximate.", "A shell's centre is the mean energy of the middle 80% of its filled states, over all its element's atoms, and its marks are the means around their 10% and 90% points. Its count includes its share of the bonds, so a formally empty shell has one too.", "In our tests against measurement (in arXiv:1505.05245 and arXiv:2007.11150), r²SCAN put the d states of Zn and Cd 1.6 to 3.2 eV too high.", "Energies are from the valence-band top, and states are counted down to −17 eV. A shell may have gaps between its marks, so its centre is a mean and needn't be a level. Weight in a distant band can pull a mark far out, and the centre too.", "The shares of the highest filled and the lowest empty state are means over any states that are degenerate with them. Those within 0.3 eV can differ, since a flatter band nearby can outweigh that state.", "These states are calculated without spin–orbit coupling, which would split Hg 5d and Se 4p, and could mix or swap the make-up of the band edges."], "caution": "Some of these results are doubtful; see the notes after them.", "structure": {"cell": {"a": 12.827, "b": 7.4, "c": 6.985}, "sites": [["Hg", "8b", 0.1619, 0.1725, 0], ["Cd", "4a", 0, 0.343, 0.4816], ["Se", "8b", 0.1639, 0.1688, 0.6178], ["S", "4a", 0, 0.3399, 0.1189]], "relaxed_in": "r²SCAN+rVV10", "starting_structure": "a calculated one from the Alexandria database"}, "values": {"filled_shells": {"Hg 5d": {"electrons_per_atom": 10.0, "centre_eV": -6.46, "lower_mark_eV": -6.8, "upper_mark_eV": -5.1}, "Cd 4d": {"electrons_per_atom": 10.0, "centre_eV": -8.13, "lower_mark_eV": -8.3, "upper_mark_eV": -7.7}, "Se 4p": {"electrons_per_atom": 5.0, "centre_eV": -2.3, "lower_mark_eV": -5.9, "upper_mark_eV": -0.7}, "S 3p": {"electrons_per_atom": 5.1, "centre_eV": -2.66, "lower_mark_eV": -6.1, "upper_mark_eV": -1.0}}, "shares_within_0.3_eV_of_the_valence_band_top_percent": {"Se 4p": 63, "S 3p": 24, "Hg 5d": 9, "Cd 4d": 2, "the rest": 2}, "shares_within_0.3_eV_of_the_conduction_band_bottom_percent": {"Se 4p": 12, "S 3p": 7, "Hg 5d": 1, "the rest": 80}, "shares_of_the_highest_filled_state_percent": {"Se 4p": 60, "S 3p": 27, "Hg 5d": 10, "Cd 4d": 2, "the rest": 1}, "shares_of_the_lowest_empty_state_percent": {"S 3p": 4, "Se 4p": 3, "Hg 5d": 1, "the rest": 93}}, "ground_state": {"method": "r²SCAN+rVV10", "program": "our DFT code", "energy_above_hull_meV_per_atom": 39, "magnetic_order": "none"}, "notes_on_the_results": {"notes": ["At the conduction-band bottom the band is so light that few k-points lie near it, so the shares within 0.3 eV of it may be off by 10 points.", "The rest of the states lies in shells that aren't named, such as most elements' outer s, or in no orbital, as between the atoms. At the conduction-band bottom it is so large that the named shells are a poor description. Most metals' empty p shells aren't projected on, so their neighbours' counts and shares take in part of that weight.", "The remaining notes are on the crystal's structure and ground state.", "In r²SCAN+rVV10, a gap as narrow as this crystal's is often half the real one, or less."]}, "run_times": {"this_property": ["Our DFT code, r²SCAN+rVV10 single point with density of states (12 atoms, 180 k-points, 648-point k-mesh for the density of states): 58 s on 16 vCPUs (AMD EPYC)."]}}